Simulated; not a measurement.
{"formula": "Sc2RhIr", "space_group": "P4/mmm", "property": "orbital make-up of the electronic states", "method": {"name": "r²SCAN, with Löwdin's projections of the states", "program": "our DFT code", "known_error": "In our tests on 61 crystals, our DFT code and VASP agreed within 0.05 eV on a centre and 1 point on a share nine times in ten, but another choice of orbitals often changes a share by 10 to 60% of itself, and typically moves a centre by 0.1 eV, or by 0.3 for an early metal's d and 0.7 for a metal's p."}, "notes": ["Our DFT code projects the states on free atoms' orbitals, made orthogonal by Löwdin's method, and our own script averages over energy, so counts and shares are approximate.", "A shell's centre is the mean energy of the middle 80% of its filled states, over all its element's atoms, and its marks are the means around their 10% and 90% points. Its count includes its share of the bonds, so a formally empty shell has one too.", "Energies are from the Fermi level, and states are counted down to −12 eV, or −17 for Sc 3d. A shell may have gaps between its marks, so its centre is a mean and needn't be a level. Weight in a distant band can pull a mark far out, and the centre too.", "Densities of states are of both spins, and are converged to about 5%, except beside narrow peaks and in dips. Those at the Fermi level are averaged over about 0.1 eV, so beside a steep edge they take in its tail.", "The rest of the states lies in shells that aren't named, such as most elements' outer s, or in no orbital, as between the atoms. Most metals' empty p shells aren't projected on, so their neighbours' counts and shares take in part of that weight.", "The d shell of Sc is wide enough to take in part of the neighbours' states, so its weight in the filled states and at the Fermi level can be too high.", "These states are calculated without spin–orbit coupling, which would split Ir 5d."], "values": {"filled_shells": {"Sc 3d": {"electrons_per_atom": 1.8, "centre_eV": -2.97, "lower_mark_eV": -4.7, "upper_mark_eV": -1.0}, "Rh 4d": {"electrons_per_atom": 8.4, "centre_eV": -2.97, "lower_mark_eV": -4.2, "upper_mark_eV": -1.8}, "Ir 5d": {"electrons_per_atom": 8.1, "centre_eV": -3.27, "lower_mark_eV": -4.6, "upper_mark_eV": -1.9}}, "states_at_the_fermi_level_per_eV_per_atom": 0.25, "mean_states_per_eV_per_atom_in_ranges_from_the_fermi_level": {"−1.5 to 0 eV": 0.33, "−0.3 to 0 eV": 0.16, "0 to 0.3 eV": 0.4, "0 to 1.5 eV": 0.75}, "shares_at_the_fermi_level_percent": {"Sc 3d": 30, "Ir 5d": 26, "Rh 4d": 22, "the rest": 22}, "states_at_the_fermi_level_per_eV_per_atom_of_its_element": {"Sc 3d": 0.15, "Rh 4d": 0.22, "Ir 5d": 0.26}}, "structure": {"cell": {"a": 3.208, "c": 6.432}, "sites": [["Sc", "2g", 0, 0, 0.2494], ["Rh", "1c", 0.5, 0.5, 0], ["Ir", "1d", 0.5, 0.5, 0.5]], "relaxed_in": "r²SCAN", "starting_structure": "a calculated one from the Open Quantum Materials Database"}, "ground_state": {"method": "r²SCAN", "program": "our DFT code", "energy_above_hull_meV_per_atom": 11, "magnetic_order": "none"}, "notes_on_the_results": {"notes": ["Within 1.5 eV of the Fermi level the density of states, per eV and atom and averaged over about 0.1 eV, is highest (1.12) at the upper end of that range. Within 1.5 eV of the Fermi level it is lowest (0.15) at −0.15 eV.", "The remaining notes are on the crystal's structure and ground state.", "The crystal lies 11 meV per atom above another structure of this formula, one from the Materials Project in space group Fm-3m."]}, "run_times": {"this_property": ["Our DFT code, r²SCAN single point with density of states (4 atoms, 726 k-points, 4,000-point k-mesh for the density of states): 14 s on 4 vCPUs (AMD EPYC)."]}}